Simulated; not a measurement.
{"formula": "Cs2YbFe(CN)6", "space_group": "Fm-3m", "property": "elastic stiffness", "method": {"name": "r²SCAN, from the stresses under strains of about 1% with the atoms relaxed, at 0 K", "program": "dft", "known_error": "In our tests of r²SCAN on semiconductors and insulators without moments, the bulk modulus was typically 6% from the measured one (167 crystals), and the shear modulus 4%, mostly too high (57)."}, "notes": ["The constants are the independent ones, in Voigt's notation.", "The first three moduli are a polycrystal's, as Hill's means of Reuss's and Voigt's bounds, and they give the sound speeds and the Debye temperature. The hydrostatic bulk modulus is a single crystal's, in the limit of zero pressure. The minimum conductivity is Cahill's estimate of what vibrations alone would carry in the same solid fully disordered, at high temperature, and isn't the crystal's.", "An elastically stable crystal can still have unstable vibrations.", "The values leave out spin–orbit coupling.", "The remaining notes are on the crystal's structure and ground state.", "r²SCAN binds trivalent Yb too weakly, by about 0.6 eV for each Yb atom beyond its usual error, and divalent YbCl₂ by 0.4, in our tests against measurement.", "r²SCAN puts ytterbium's filled 4f states too high, so the real gap may be much wider than r²SCAN's.", "With spin–orbit coupling a gap in r²SCAN is usually too narrow, so it needn't be nearer the real one than the gap without."], "caution": "Some of these results are doubtful; see the notes after them.", "values": {"bulk_modulus_GPa": 48.4, "shear_modulus_GPa": 17.0, "young_modulus_GPa": 45.7, "poisson_ratio": 0.34, "elastically_stable": true, "elastic_constants_GPa": {"C11": 131, "C12": 6.9, "C44": 4.2}, "density_g_per_cm3": 3.41, "hydrostatic_bulk_modulus_GPa": 48.4, "bulk_modulus_bounds_GPa": [48.4, 48.4], "shear_modulus_bounds_GPa": [6.7, 27.4], "universal_anisotropy_index": 16, "bulk_over_shear_modulus": 2.84, "young_moduli_along_x_y_z_GPa": [131, 131, 131], "linear_compressibilities_along_x_y_z_per_TPa": [6.89, 6.89, 6.89], "longitudinal_sound_speed_km_per_s": 4.57, "transverse_sound_speed_km_per_s": 2.24, "mean_sound_speed_km_per_s": 2.51, "debye_temperature_K": 276, "minimum_lattice_thermal_conductivity_W_per_m_K": 0.69}, "structure": {"cell": {"a": 10.825}, "sites": [["Cs", "8c", 0.25, 0.25, 0.25], ["Yb", "4a", 0, 0, 0], ["Fe", "4b", 0.5, 0.5, 0.5], ["C", "24e", 0.327, 0, 0], ["N", "24e", 0.2188, 0, 0]], "relaxed_in": "r²SCAN", "starting_structure": "a calculated one from the Open Quantum Materials Database"}, "ground_state": {"method": "r²SCAN", "program": "dft", "energy_above_hull_meV_per_atom": 0, "magnetic_order": "none"}, "notes_on_the_results": {"notes": ["The crystal is so anisotropic that its polycrystal's shear modulus, and what follows from that, is only a rough guide."]}, "run_times": {"this_property": ["r²SCAN relaxation in a fixed cell for the elastic constants, 3 runs (16 atoms, 6×6×6 k-mesh): from 8 s (1 step) to 44 s (6 steps) on 16 vCPUs (Intel Xeon), summing to 84 s."]}}